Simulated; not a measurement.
{"material": "HfC on 3C-SiC(001)", "family": "contacts to silicon carbide", "design": {"semiconductor": "3C-SiC", "face": "(001)", "contact": "HfC"}, "name": "HfC on 3C-SiC(001)", "semiconductor": "3C-SiC", "semiconductor_face": "(001)", "contact": "HfC", "contact_structure": "rock salt", "contact_space_group": "Fm-3m", "spin": "none, so any magnetic order is left out", "terminating_element": null, "segregated_element": null, "method": "Periodic cells of alternating semiconductor and contact, each with two interfaces and its own orientation of the contact, which takes the strain. The learned potential PET-MAD chose each cell's endings and arrangement. Our DFT code then relaxed all but the semiconductor's middle in r²SCAN (PAW, 480 eV). A barrier joins r²SCAN's Fermi level to the bulk's HSE06 band edges through the electrostatic potential in that middle, with spin–orbit coupling in the valence edge. It and the interface energy are means of the cell's two interfaces. The interface energy is against the bulk semiconductor and the strained contact, whose strain energy is the learned potential's, at the chemical potentials given, which are in the middle of any range that is left free, and against the pure element for any added atoms. That with no reservoir has each cell at the potentials that favour it least, of those that the two crystals allow. A relaxation has settled once its forces are under 0.12 eV/Å and the next step promises under 0.03 eV, or once they are under 0.35 eV/Å and two steps have gained under 0.03 eV.", "check_against_measurements": {"summary": "This method failed its comparison with measurements on such contacts. Against 8 published barriers of cleanly laid or reacted contacts on bare 6H-SiC, it was 0.39 eV off (root mean square), and 0.18 eV too high on average. Seven more, on oxygen-covered 3C-SiC, were 0.71 eV too low. Over all 15, the difference between two contacts was 0.51 eV off, which is worse than the 0.41 eV of predicting none, and had the right sign in only 12 of 23 pairs that differ by 0.2 eV or more. Most compounds, and interface energies, are unchecked. The calculated gaps are 0.11 to 0.14 eV under the measured ones in Hara's thesis (Kyoto University). So these values are this method's, and aren't known to be a real contact's.", "properties": {}}, "notes": ["every interface is clean and at 0 K; the search lets the outer 3 to 4 Å of each crystal mix, which for a reactive metal can take up most or all of the contact, as that may be only 11 Å thick", "the search is short and can miss the lowest arrangement, and the barriers have no image lowering or band bending", "the k-mesh is shifted to leave out the zone's centre, so states at a band's very edge aren't sampled; a negative barrier means that the Fermi level lies in the band, and its size is rough", "VASP supplied the band edges' small steps from the k-mesh to the true extrema, and the spin–orbit shift"], "caution": "Some of these results are doubtful; see the notes after them.", "electron_barrier_eV": 0.03, "hole_barrier_eV": 2.19, "hse06_band_gap_eV": 2.22, "interface_energy_J_per_m2": 3.07, "interface_energy_with_no_reservoir_J_per_m2": 3.35, "values_are": "means over the cells", "cells_without_a_result": 0, "barrier_standard_error_eV": 0.19, "barrier_standard_error_is": "from the 0.27 eV by which such a contact's cells usually scatter", "chemical_potentials_against_the_elements_eV": {"Si": -0.36, "C": -0.36, "Hf": -1.93}, "cells": [{"contact_face": "(100)", "contact_strains_percent": [4.9, 4.9], "area_angstrom2": 47.4, "formula": "C73Hf24Si50", "electron_barrier_eV": -0.03, "hole_barrier_eV": 2.25, "interface_energy_J_per_m2": 2.97, "k_mesh": [4, 4, 1], "largest_force_eV_per_angstrom": 0.038, "relaxation_settled": true, "thickest_mixed_layer_angstrom": 0.0, "contact_atoms": 47, "contact_atoms_over_3.6_angstrom_from_the_semiconductors": 27, "structure_from_the_learned_potential": {"lattice_angstrom": [[3.079, 6.157, 0.0], [-6.157, 3.079, 0.0], [0.008, -3.097, 35.589]], "species": ["C", "C", "C", "C", "Hf", "Hf", "Hf", "Hf", "Hf", "Hf", "Hf", "Hf", "C", "C", "C", "C", "C", "C", "Si", "Si", "Si", "Si", "Si", "C", "C", "C", "C", "C", "Si", "Si", "Si", "Si", "Si", "C", "C", "C", "C", "C", "Si", "Si", "Si", "Si", "Si", "C", "C", "C", "C", "C", "Si", "Si", "Si", "Si", "Si", "C", "C", "C", "C", "C", "Si", "Si", "Si", "Si", "Si", "C", "C", "C", "C", "C", "Si", "Si", "Si", "Si", "Si", "C", "C", "C", "C", "C", "Si", "Si", "Si", "Si", "Si", "C", "C", "C", "C", "C", "Si", "Si", "Si", "Si", "Si", "C", "C", "C", "C", "C", "Si", "Si", "Si", "Si", "Si", "C", "C", "C", "C", "C", "Si", "Si", "Si", "Si", "Si", "C", "C", "C", "C", "C", "C", "Hf", "Hf", "Hf", "Hf", "Hf", "Hf", "Hf", "Hf", "C", "C", "C", "C", "Hf", "C", "Hf", "C", "Hf", "C", "Hf", "C", "Hf", "C", "Hf", "C", "Hf", "C", "Hf", "C"], "cartesian_positions_angstrom": [[-2.332, 3.068, -14.923], [-0.751, 6.177, -14.922], [-3.84, 7.72, -14.913], [0.756, 1.524, -14.913], [-1.518, 0.787, -14.972], [-1.562, 8.459, -14.97], [-3.084, 5.399, -14.92], [0.002, 3.85, -14.919], [-2.342, 3.025, -12.779], [-0.741, 6.221, -12.777], [-5.348, 4.57, -12.742], [2.269, 4.674, -12.742], [-0.017, 3.838, -12.658], [-3.064, 5.411, -12.658], [-1.568, 8.349, -12.43], [-1.512, 0.902, -12.426], [0.054, 4.572, -11.369], [-3.132, 4.676, -11.368], [-1.129, 1.413, -10.523], [-1.949, 7.834, -10.526], [-1.539, 4.624, -10.3], [-4.665, 4.644, -10.174], [1.584, 4.603, -10.173], [-1.523, 3.014, -9.345], [-1.557, 6.233, -9.345], [-4.641, 3.044, -9.256], [1.562, 6.203, -9.255], [1.538, 3.084, -9.134], [-3.066, 3.019, -8.218], [-0.013, 6.224, -8.217], [-0.031, 3.077, -8.14], [-3.048, 6.167, -8.141], [-6.157, 3.083, -8.122], [-3.057, 4.588, -7.118], [-0.023, 4.654, -7.118], [-3.079, 1.543, -7.08], [-0.006, 1.545, -7.06], [-3.074, 7.698, -7.06], [-1.54, 4.62, -5.996], [-4.604, 4.616, -5.996], [1.526, 4.624, -5.996], [-1.544, 1.539, -5.976], [-1.534, 7.701, -5.977], [-4.614, 3.083, -4.901], [1.539, 3.08, -4.913], [1.535, 6.156, -4.901], [-1.538, 3.083, -4.903], [-1.541, 6.156, -4.903], [0.0, 6.157, -3.81], [-3.079, 3.079, -3.81], [-3.079, 6.157, -3.81], [0.0, 0.0, -3.81], [0.0, 3.079, -3.81], [-3.079, 1.539, -2.721], [-3.079, 4.618, -2.721], [-3.079, 7.696, -2.721], [0.0, 1.539, -2.721], [0.0, 4.618, -2.721], [1.539, 4.618, -1.633], [-1.539, 1.539, -1.633], [-1.539, 4.618, -1.633], [-1.539, 7.696, -1.633], [-4.618, 4.618, -1.633], [1.539, 6.157, -0.544], [-1.539, 3.079, -0.544], [-1.539, 6.157, -0.544], [-4.618, 3.079, -0.544], [1.539, 3.079, -0.544], [-3.079, 6.157, 0.544], [0.0, 0.0, 0.544], [0.0, 3.079, 0.544], [0.0, 6.157, 0.544], [-3.079, 3.079, 0.544], [-3.079, 7.696, 1.633], [0.0, 1.539, 1.633], [0.0, 4.618, 1.633], [-3.079, 1.539, 1.633], [-3.079, 4.618, 1.633], [-1.539, 4.618, 2.721], [-1.539, 7.696, 2.721], [-4.618, 4.618, 2.721], [1.539, 4.618, 2.721], [-1.539, 1.539, 2.721], [-1.539, 6.157, 3.81], [-4.618, 3.079, 3.81], [1.539, 3.079, 3.81], [1.539, 6.157, 3.81], [-1.539, 3.079, 3.81], [-0.002, 3.081, 4.885], [0.002, 6.15, 4.885], [-3.075, 3.09, 4.9], [-3.078, 6.155, 4.901], [-0.003, -0.015, 4.901], [-0.002, 7.689, 5.966], [0.003, 1.542, 5.967], [0.001, 4.615, 5.986], [-3.045, 4.638, 6.023], [-3.111, 7.672, 6.023], [-1.539, 1.535, 7.029], [-1.534, 7.662, 7.046], [-4.622, 4.644, 7.047], [1.478, 4.602, 7.125], [-1.476, 4.626, 7.123], [-4.616, 3.074, 8.042], [-1.5, 3.051, 8.162], [1.5, 6.176, 8.162], [-1.468, 6.17, 8.248], [1.468, 3.058, 8.25], [-6.136, 3.124, 9.079], [-3.099, 3.025, 9.082], [-3.076, 6.154, 9.203], [0.13, 6.565, 9.43], [-0.129, 2.661, 9.429], [-3.023, 7.748, 10.271], [-3.131, 4.561, 10.272], [0.652, 6.177, 11.331], [-0.645, 3.045, 11.331], [-2.287, 7.672, 11.559], [-3.856, 4.627, 11.566], [-0.049, 0.723, 11.647], [-3.026, 2.338, 11.649], [-1.475, 5.346, 11.682], [1.485, 3.872, 11.684], [-2.3, 7.69, 13.824], [-3.847, 4.605, 13.824], [0.76, 6.169, 13.878], [-0.754, 3.048, 13.878], [-0.016, 0.771, 13.818], [-3.057, 2.288, 13.82], [1.528, 3.859, 13.828], [-1.52, 5.356, 13.828], [-3.084, 2.309, 16.118], [-2.307, 7.685, 16.103], [0.016, 0.749, 16.118], [0.774, 6.147, 16.091], [-1.549, 5.378, 16.12], [-3.843, 4.605, 16.104], [1.559, 3.836, 16.12], [-0.767, 3.064, 16.09], [0.777, 6.16, 18.374], [-1.537, 5.375, 18.405], [-2.293, 7.695, 18.377], [1.546, 3.834, 18.405], [-0.764, 3.053, 18.375], [-3.075, 2.294, 18.391], [-3.852, 4.596, 18.377], [0.005, 0.758, 18.391]]}, "structure_relaxed_in_r2scan": {"lattice_angstrom": [[3.079, 6.157, 0.0], [-6.157, 3.079, 0.0], [0.004, -3.087, 35.613]], "species": ["C", "C", "C", "C", "Hf", "Hf", "Hf", "Hf", "Hf", "Hf", "Hf", "Hf", "C", "C", "C", "C", "C", "C", "Si", "Si", "Si", "Si", "Si", "C", "C", "C", "C", "C", "Si", "Si", "Si", "Si", "Si", "C", "C", "C", "C", "C", "Si", "Si", "Si", "Si", "Si", "C", "C", "C", "C", "C", "Si", "Si", "Si", "Si", "Si", "C", "C", "C", "C", "C", "Si", "Si", "Si", "Si", "Si", "C", "C", "C", "C", "C", "Si", "Si", "Si", "Si", "Si", "C", "C", "C", "C", "C", "Si", "Si", "Si", "Si", "Si", "C", "C", "C", "C", "C", "Si", "Si", "Si", "Si", "Si", "C", "C", "C", "C", "C", "Si", "Si", "Si", "Si", "Si", "C", "C", "C", "C", "C", "Si", "Si", "Si", "Si", "Si", "C", "C", "C", "C", "C", "C", "Hf", "Hf", "Hf", "Hf", "Hf", "Hf", "Hf", "Hf", "C", "C", "C", "C", "Hf", "C", "Hf", "C", "Hf", "C", "Hf", "C", "Hf", "C", "Hf", "C", "Hf", "C", "Hf", "C"], "cartesian_positions_angstrom": [[-2.338, 3.065, -14.924], [-0.742, 6.174, -14.924], [-3.836, 7.701, -14.922], [0.755, 1.538, -14.922], [-1.514, 0.783, -14.971], [-1.567, 8.456, -14.97], [-3.1, 5.365, -14.929], [0.02, 3.874, -14.929], [-2.311, 3.033, -12.777], [-0.77, 6.205, -12.777], [-5.346, 4.574, -12.745], [2.266, 4.663, -12.745], [0.006, 3.834, -12.662], [-3.087, 5.407, -12.661], [-1.58, 8.32, -12.428], [-1.5, 0.92, -12.426], [0.048, 4.588, -11.364], [-3.127, 4.65, -11.364], [-1.125, 1.412, -10.522], [-1.954, 7.825, -10.522], [-1.539, 4.619, -10.297], [-4.643, 4.637, -10.174], [1.564, 4.6, -10.173], [-1.523, 3.007, -9.33], [-1.556, 6.229, -9.329], [-4.641, 3.039, -9.248], [1.562, 6.198, -9.247], [1.539, 3.079, -9.13], [-3.064, 3.015, -8.216], [-0.016, 6.222, -8.216], [-0.03, 3.075, -8.142], [-3.05, 6.162, -8.142], [-6.157, 3.079, -8.125], [-3.06, 4.587, -7.109], [-0.019, 4.65, -7.109], [-3.079, 1.54, -7.067], [-0.006, 1.539, -7.055], [-3.074, 7.697, -7.054], [-1.539, 4.618, -5.997], [-4.607, 4.614, -5.997], [1.527, 4.622, -5.996], [-1.544, 1.536, -5.976], [-1.535, 7.7, -5.977], [-4.614, 3.083, -4.896], [1.539, 3.078, -4.908], [1.535, 6.154, -4.896], [-1.537, 3.081, -4.899], [-1.542, 6.155, -4.899], [0.0, 6.157, -3.81], [-3.079, 3.079, -3.81], [-3.079, 6.157, -3.81], [0.0, 0.0, -3.81], [0.0, 3.079, -3.81], [-3.079, 1.539, -2.721], [-3.079, 4.618, -2.721], [-3.079, 7.696, -2.721], [0.0, 1.539, -2.721], [0.0, 4.618, -2.721], [1.539, 4.618, -1.633], [-1.539, 1.539, -1.633], [-1.539, 4.618, -1.633], [-1.539, 7.696, -1.633], [-4.618, 4.618, -1.633], [1.539, 6.157, -0.544], [-1.539, 3.079, -0.544], [-1.539, 6.157, -0.544], [-4.618, 3.079, -0.544], [1.539, 3.079, -0.544], [-3.079, 6.157, 0.544], [0.0, 0.0, 0.544], [0.0, 3.079, 0.544], [0.0, 6.157, 0.544], [-3.079, 3.079, 0.544], [-3.079, 7.696, 1.633], [0.0, 1.539, 1.633], [0.0, 4.618, 1.633], [-3.079, 1.539, 1.633], [-3.079, 4.618, 1.633], [-1.539, 4.618, 2.721], [-1.539, 7.696, 2.721], [-4.618, 4.618, 2.721], [1.539, 4.618, 2.721], [-1.539, 1.539, 2.721], [-1.539, 6.157, 3.81], [-4.618, 3.079, 3.81], [1.539, 3.079, 3.81], [1.539, 6.157, 3.81], [-1.539, 3.079, 3.81], [-0.002, 3.082, 4.889], [0.003, 6.152, 4.889], [-3.075, 3.089, 4.904], [-3.078, 6.157, 4.906], [-0.004, -0.011, 4.904], [-0.001, 7.692, 5.965], [0.001, 1.543, 5.965], [-0.0, 4.617, 5.979], [-3.047, 4.636, 6.018], [-3.109, 7.678, 6.018], [-1.539, 1.538, 7.034], [-1.535, 7.667, 7.052], [-4.622, 4.646, 7.052], [1.475, 4.602, 7.126], [-1.475, 4.632, 7.126], [-4.617, 3.077, 8.041], [-1.499, 3.054, 8.158], [1.5, 6.18, 8.158], [-1.467, 6.172, 8.239], [1.468, 3.061, 8.239], [-6.138, 3.102, 9.083], [-3.097, 3.052, 9.084], [-3.078, 6.157, 9.207], [0.128, 6.57, 9.432], [-0.128, 2.662, 9.432], [-3.047, 7.744, 10.274], [-3.108, 4.569, 10.274], [0.624, 6.194, 11.338], [-0.62, 3.035, 11.337], [-2.289, 7.699, 11.57], [-3.862, 4.607, 11.572], [-0.043, 0.722, 11.654], [-3.032, 2.346, 11.655], [-1.489, 5.38, 11.687], [1.496, 3.843, 11.687], [-2.33, 7.712, 13.838], [-3.821, 4.591, 13.838], [0.76, 6.178, 13.88], [-0.755, 3.046, 13.88], [-0.0, 0.777, 13.831], [-3.074, 2.289, 13.831], [1.527, 3.871, 13.834], [-1.521, 5.353, 13.834], [-3.08, 2.306, 16.129], [-2.326, 7.696, 16.112], [0.008, 0.76, 16.129], [0.762, 6.149, 16.102], [-1.553, 5.371, 16.136], [-3.825, 4.606, 16.113], [1.559, 3.852, 16.136], [-0.757, 3.074, 16.102], [0.762, 6.168, 18.386], [-1.535, 5.371, 18.42], [-2.302, 7.695, 18.393], [1.54, 3.852, 18.42], [-0.756, 3.055, 18.386], [-3.081, 2.282, 18.41], [-3.849, 4.606, 18.393], [0.009, 0.783, 18.41]]}}, {"contact_face": "(110)", "contact_strains_percent": [-0.5, -6.2], "area_angstrom2": 56.9, "formula": "C88Hf32Si66", "electron_barrier_eV": 0.1, "hole_barrier_eV": 2.12, "interface_energy_J_per_m2": 3.18, "rough_electron_barriers_at_the_semiconductors_upper_and_lower_faces_from_the_field_in_its_middle_eV": [0.25, -0.06], "k_mesh": [4, 4, 1], "largest_force_eV_per_angstrom": 0.051, "relaxation_settled": true, "thickest_mixed_layer_angstrom": 0.0, "contact_atoms": 60, "contact_atoms_over_3.6_angstrom_from_the_semiconductors": 34, "structure_from_the_learned_potential": {"lattice_angstrom": [[6.157, 0.0, 0.0], [0.0, 9.236, 0.0], [-1.535, -0.008, 36.405]], "species": ["Hf", "Hf", "Hf", "Hf", "C", "C", "C", "C", "Hf", "Hf", "Hf", "Hf", "C", "C", "C", "C", "Si", "Si", "Si", "Si", "Si", "Si", "C", "C", "C", "C", "C", "C", "Si", "Si", "Si", "Si", "Si", "Si", "C", "C", "C", "C", "C", "C", "Si", "Si", "Si", "Si", "Si", "Si", "C", "C", "C", "C", "C", "C", "Si", "Si", "Si", "Si", "Si", "Si", "C", "C", "C", "C", "C", "C", "Si", "Si", "Si", "Si", "Si", "Si", "C", "C", "C", "C", "C", "C", "Si", "Si", "Si", "Si", "Si", "Si", "C", "C", "C", "C", "C", "C", "Si", "Si", "Si", "Si", "Si", "Si", "C", "C", "C", "C", "C", "C", "Si", "Si", "Si", "Si", "Si", "Si", "C", "C", "C", "C", "C", "C", "Si", "Si", "Si", "Si", "Si", "Si", "C", "C", "C", "C", "C", "C", "Si", "Si", "Si", "Si", "Si", "Si", "C", "C", "C", "C", "C", "C", "Si", "Si", "Si", "Si", "Si", "Si", "Hf", "Hf", "Hf", "Hf", "Hf", "Hf", "C", "C", "C", "C", "Hf", "Hf", "C", "C", "C", "C", "Hf", "Hf", "Hf", "Hf", "C", "C", "C", "C", "Hf", "Hf", "Hf", "Hf", "C", "C", "C", "C", "Hf", "Hf", "Hf", "Hf", "C", "C", "C", "C", "Hf", "Hf", "Hf", "Hf"], "cartesian_positions_angstrom": [[3.078, 5.4, -15.833], [6.153, 5.4, -15.833], [3.078, 0.768, -15.834], [6.153, 0.768, -15.834], [3.095, 3.083, -15.804], [6.135, 3.083, -15.803], [3.076, 7.701, -15.712], [6.155, 7.701, -15.712], [1.538, 3.084, -14.32], [4.615, 3.085, -14.251], [4.615, 7.702, -14.188], [1.536, 7.701, -14.187], [1.538, 0.7, -13.829], [4.616, 0.697, -13.825], [1.538, 5.468, -13.824], [4.616, 5.471, -13.821], [3.079, 0.424, -12.744], [6.153, 0.424, -12.744], [3.079, 5.748, -12.741], [6.153, 5.747, -12.741], [0.167, 3.086, -12.163], [2.908, 3.086, -12.162], [-0.001, 7.701, -11.834], [3.077, 7.701, -11.835], [0.001, 1.501, -11.253], [3.075, 1.5, -11.253], [3.075, 4.669, -11.251], [0.001, 4.669, -11.251], [4.617, 7.702, -10.577], [1.539, 7.703, -10.574], [4.617, 1.518, -10.238], [4.617, 4.65, -10.237], [1.538, 1.503, -10.223], [1.538, 4.664, -10.221], [4.618, 9.155, -9.307], [4.617, 6.249, -9.307], [1.538, 9.146, -9.295], [1.538, 6.258, -9.297], [4.618, 3.084, -9.199], [1.538, 3.083, -9.194], [3.081, 9.182, -8.189], [6.154, 9.182, -8.189], [3.08, 6.219, -8.19], [6.155, 6.219, -8.189], [3.08, 3.082, -8.123], [6.156, 3.082, -8.123], [6.156, 1.509, -7.096], [3.079, 1.509, -7.096], [3.079, 4.656, -7.097], [6.156, 4.655, -7.096], [3.08, 7.7, -7.057], [6.155, 7.7, -7.056], [1.539, 1.525, -5.996], [1.539, 4.637, -5.997], [4.618, 1.525, -5.995], [4.618, 4.637, -5.995], [1.539, 7.698, -5.974], [4.617, 7.699, -5.972], [1.539, 3.081, -4.918], [1.539, 6.16, -4.895], [1.539, 0.0, -4.895], [4.618, 3.081, -4.918], [4.618, 6.161, -4.894], [4.618, 0.001, -4.894], [3.079, 0.0, -3.81], [3.079, 3.079, -3.81], [3.079, 6.157, -3.81], [6.157, 0.0, -3.81], [6.157, 3.079, -3.81], [6.157, 6.157, -3.81], [3.079, 1.539, -2.721], [3.079, 4.618, -2.721], [3.079, 7.696, -2.721], [6.157, 1.539, -2.721], [6.157, 4.618, -2.721], [6.157, 7.696, -2.721], [4.618, 7.696, -1.633], [4.618, 1.539, -1.633], [4.618, 4.618, -1.633], [1.539, 7.696, -1.633], [1.539, 1.539, -1.633], [1.539, 4.618, -1.633], [4.618, 0.0, -0.544], [4.618, 3.079, -0.544], [4.618, 6.157, -0.544], [1.539, 0.0, -0.544], [1.539, 3.079, -0.544], [1.539, 6.157, -0.544], [0.0, 6.157, 0.544], [0.0, 0.0, 0.544], [0.0, 3.079, 0.544], [3.079, 6.157, 0.544], [3.079, 0.0, 0.544], [3.079, 3.079, 0.544], [0.0, 7.696, 1.633], [0.0, 1.539, 1.633], [0.0, 4.618, 1.633], [3.079, 7.696, 1.633], [3.079, 1.539, 1.633], [3.079, 4.618, 1.633], [1.539, 4.618, 2.721], [1.539, 7.696, 2.721], [1.539, 1.539, 2.721], [4.618, 4.618, 2.721], [4.618, 7.696, 2.721], [4.618, 1.539, 2.721], [1.539, 6.157, 3.81], [1.539, 0.0, 3.81], [1.539, 3.079, 3.81], [4.618, 6.157, 3.81], [4.618, 0.0, 3.81], [4.618, 3.079, 3.81], [3.079, 3.077, 4.895], [3.079, 6.141, 4.89], [3.079, 0.012, 4.89], [6.158, 3.077, 4.895], [6.158, 6.141, 4.89], [6.158, 0.011, 4.89], [6.157, 7.694, 5.956], [3.079, 7.694, 5.955], [0.0, 1.554, 6.014], [6.157, 4.598, 6.014], [3.079, 1.554, 6.014], [3.079, 4.598, 6.014], [1.54, 7.692, 7.012], [4.618, 7.692, 7.012], [1.54, 1.556, 7.097], [4.619, 1.556, 7.096], [4.618, 4.594, 7.098], [1.54, 4.593, 7.097], [1.54, 0.001, 8.121], [4.618, 0.001, 8.121], [1.538, 6.148, 8.122], [4.617, 6.148, 8.122], [1.539, 3.074, 8.261], [4.618, 3.074, 8.261], [6.158, 8.826, 9.116], [3.079, 8.826, 9.116], [6.156, 6.562, 9.117], [3.078, 6.562, 9.117], [3.079, 3.078, 9.425], [6.158, 3.078, 9.425], [1.539, 1.068, 10.676], [4.618, 1.068, 10.676], [1.539, 5.086, 10.677], [4.617, 5.086, 10.677], [0.003, 7.694, 12.222], [3.081, 7.694, 12.222], [6.158, 0.799, 12.266], [3.079, 0.799, 12.266], [6.158, 5.346, 12.268], [3.079, 5.346, 12.268], [3.081, 3.075, 12.462], [0.003, 3.075, 12.462], [1.541, 7.692, 13.83], [1.541, 3.074, 13.981], [4.62, 7.692, 13.83], [4.62, 3.074, 13.981], [4.62, 0.748, 13.941], [4.62, 5.402, 13.942], [1.541, 0.748, 13.941], [1.542, 5.402, 13.942], [0.002, 5.396, 15.608], [0.002, 0.752, 15.608], [3.081, 5.396, 15.608], [3.08, 0.752, 15.608], [3.082, 7.694, 15.59], [3.081, 3.076, 15.648], [0.003, 7.694, 15.59], [0.003, 3.076, 15.647], [4.621, 3.074, 17.288], [4.62, 7.692, 17.269], [1.54, 3.074, 17.288], [1.541, 7.692, 17.269], [1.542, 5.398, 17.276], [1.542, 0.754, 17.276], [4.621, 5.398, 17.276], [4.62, 0.754, 17.276], [3.08, 0.755, 18.989], [3.08, 5.394, 18.989], [0.001, 0.757, 18.991], [0.002, 5.392, 18.991], [0.003, 3.077, 18.912], [0.003, 7.694, 18.934], [3.081, 3.077, 18.918], [3.081, 7.694, 18.934]]}, "structure_relaxed_in_r2scan": {"lattice_angstrom": [[6.157, 0.0, 0.0], [0.0, 9.236, 0.0], [-1.537, -0.004, 36.463]], "species": ["Hf", "Hf", "Hf", "Hf", "C", "C", "C", "C", "Hf", "Hf", "Hf", "Hf", "C", "C", "C", "C", "Si", "Si", "Si", "Si", "Si", "Si", "C", "C", "C", "C", "C", "C", "Si", "Si", "Si", "Si", "Si", "Si", "C", "C", "C", "C", "C", "C", "Si", "Si", "Si", "Si", "Si", "Si", "C", "C", "C", "C", "C", "C", "Si", "Si", "Si", "Si", "Si", "Si", "C", "C", "C", "C", "C", "C", "Si", "Si", "Si", "Si", "Si", "Si", "C", "C", "C", "C", "C", "C", "Si", "Si", "Si", "Si", "Si", "Si", "C", "C", "C", "C", "C", "C", "Si", "Si", "Si", "Si", "Si", "Si", "C", "C", "C", "C", "C", "C", "Si", "Si", "Si", "Si", "Si", "Si", "C", "C", "C", "C", "C", "C", "Si", "Si", "Si", "Si", "Si", "Si", "C", "C", "C", "C", "C", "C", "Si", "Si", "Si", "Si", "Si", "Si", "C", "C", "C", "C", "C", "C", "Si", "Si", "Si", "Si", "Si", "Si", "Hf", "Hf", "Hf", "Hf", "Hf", "Hf", "C", "C", "C", "C", "Hf", "Hf", "C", "C", "C", "C", "Hf", "Hf", "Hf", "Hf", "C", "C", "C", "C", "Hf", "Hf", "Hf", "Hf", "C", "C", "C", "C", "Hf", "Hf", "Hf", "Hf", "C", "C", "C", "C", "Hf", "Hf", "Hf", "Hf"], "cartesian_positions_angstrom": [[3.079, 5.388, -15.873], [6.155, 5.388, -15.873], [3.079, 0.772, -15.873], [6.155, 0.772, -15.873], [3.095, 3.08, -15.836], [6.14, 3.08, -15.836], [3.078, 7.698, -15.768], [6.157, 7.698, -15.768], [1.539, 3.08, -14.359], [4.617, 3.08, -14.281], [4.617, 7.698, -14.244], [1.539, 7.698, -14.234], [1.539, 0.699, -13.848], [4.617, 0.696, -13.843], [1.539, 5.461, -13.848], [4.617, 5.464, -13.842], [3.082, 0.392, -12.748], [6.153, 0.392, -12.748], [3.082, 5.768, -12.747], [6.153, 5.768, -12.747], [0.176, 3.08, -12.19], [2.901, 3.08, -12.19], [0.002, 7.697, -11.807], [3.076, 7.697, -11.807], [0.006, 1.497, -11.271], [3.072, 1.497, -11.271], [3.072, 4.662, -11.271], [0.006, 4.662, -11.27], [4.618, 7.697, -10.571], [1.539, 7.698, -10.565], [4.617, 1.514, -10.258], [4.617, 4.646, -10.258], [1.539, 1.494, -10.233], [1.539, 4.665, -10.233], [4.617, 9.16, -9.302], [4.617, 6.235, -9.3], [1.539, 9.149, -9.283], [1.539, 6.247, -9.283], [4.618, 3.08, -9.211], [1.539, 3.079, -9.205], [3.082, 9.18, -8.189], [6.153, 9.18, -8.189], [3.081, 6.215, -8.188], [6.154, 6.214, -8.188], [3.08, 3.079, -8.135], [6.155, 3.079, -8.135], [6.156, 1.51, -7.098], [3.079, 1.509, -7.098], [3.08, 4.649, -7.097], [6.156, 4.648, -7.097], [3.082, 7.698, -7.055], [6.154, 7.698, -7.055], [1.539, 1.523, -5.998], [1.539, 4.635, -5.998], [4.618, 1.523, -5.997], [4.618, 4.634, -5.996], [1.539, 7.696, -5.976], [4.618, 7.697, -5.973], [1.539, 3.079, -4.918], [1.539, 6.158, -4.896], [1.539, -0.001, -4.896], [4.618, 3.078, -4.917], [4.618, 6.158, -4.895], [4.618, 0.0, -4.895], [3.079, 0.0, -3.81], [3.079, 3.079, -3.81], [3.079, 6.157, -3.81], [6.157, 0.0, -3.81], [6.157, 3.079, -3.81], [6.157, 6.157, -3.81], [3.079, 1.539, -2.721], [3.079, 4.618, -2.721], [3.079, 7.696, -2.721], [6.157, 1.539, -2.721], [6.157, 4.618, -2.721], [6.157, 7.696, -2.721], [4.618, 7.696, -1.633], [4.618, 1.539, -1.633], [4.618, 4.618, -1.633], [1.539, 7.696, -1.633], [1.539, 1.539, -1.633], [1.539, 4.618, -1.633], [4.618, 0.0, -0.544], [4.618, 3.079, -0.544], [4.618, 6.157, -0.544], [1.539, 0.0, -0.544], [1.539, 3.079, -0.544], [1.539, 6.157, -0.544], [0.0, 6.157, 0.544], [0.0, 0.0, 0.544], [0.0, 3.079, 0.544], [3.079, 6.157, 0.544], [3.079, 0.0, 0.544], [3.079, 3.079, 0.544], [0.0, 7.696, 1.633], [0.0, 1.539, 1.633], [0.0, 4.618, 1.633], [3.079, 7.696, 1.633], [3.079, 1.539, 1.633], [3.079, 4.618, 1.633], [1.539, 4.618, 2.721], [1.539, 7.696, 2.721], [1.539, 1.539, 2.721], [4.618, 4.618, 2.721], [4.618, 7.696, 2.721], [4.618, 1.539, 2.721], [1.539, 6.157, 3.81], [1.539, 0.0, 3.81], [1.539, 3.079, 3.81], [4.618, 6.157, 3.81], [4.618, 0.0, 3.81], [4.618, 3.079, 3.81], [3.079, 3.078, 4.901], [3.079, 6.144, 4.9], [3.079, 0.013, 4.9], [6.157, 3.078, 4.901], [6.157, 6.143, 4.9], [6.157, 0.013, 4.9], [6.158, 7.696, 5.962], [3.079, 7.696, 5.963], [0.0, 1.555, 6.004], [6.158, 4.601, 6.004], [3.079, 1.555, 6.005], [3.079, 4.601, 6.005], [1.54, 7.696, 7.032], [4.619, 7.696, 7.032], [1.54, 1.563, 7.106], [4.618, 1.563, 7.106], [4.618, 4.593, 7.106], [1.54, 4.593, 7.106], [1.54, 0.013, 8.118], [4.618, 0.013, 8.118], [1.54, 6.144, 8.118], [4.618, 6.143, 8.118], [1.54, 3.078, 8.247], [4.619, 3.078, 8.247], [6.158, 8.819, 9.127], [3.079, 8.819, 9.127], [6.158, 6.572, 9.128], [3.079, 6.572, 9.128], [3.08, 3.077, 9.426], [6.158, 3.077, 9.425], [1.54, 1.06, 10.708], [4.619, 1.061, 10.708], [1.54, 5.094, 10.708], [4.619, 5.094, 10.708], [0.001, 7.694, 12.272], [3.08, 7.694, 12.273], [6.158, 0.813, 12.308], [3.08, 0.813, 12.307], [6.158, 5.34, 12.308], [3.08, 5.339, 12.307], [3.08, 3.076, 12.473], [0.001, 3.076, 12.472], [1.541, 7.694, 13.849], [1.54, 3.076, 14.016], [4.619, 7.694, 13.849], [4.619, 3.076, 14.016], [4.619, 0.759, 13.976], [4.619, 5.393, 13.977], [1.54, 0.759, 13.976], [1.54, 5.393, 13.977], [0.001, 5.397, 15.651], [0.001, 0.755, 15.651], [3.08, 5.397, 15.652], [3.08, 0.755, 15.652], [3.08, 7.694, 15.643], [3.08, 3.076, 15.681], [0.001, 7.694, 15.643], [0.001, 3.076, 15.681], [4.62, 3.076, 17.309], [4.619, 7.694, 17.285], [1.54, 3.076, 17.309], [1.54, 7.694, 17.285], [1.541, 5.393, 17.296], [1.541, 0.759, 17.296], [4.619, 5.393, 17.296], [4.619, 0.759, 17.296], [3.08, 0.756, 19.009], [3.08, 5.396, 19.009], [0.001, 0.756, 19.01], [0.001, 5.396, 19.011], [0.001, 3.076, 18.94], [0.001, 7.694, 18.957], [3.08, 3.076, 18.947], [3.08, 7.694, 18.958]]}}], "notes_on_the_results": {"notes": ["at electron barriers under 0.02 eV the Fermi level is inside r²SCAN's own conduction band, whose electrons may hold the barrier up", "the search could add or remove atoms at the chemical potentials given, as if from a reservoir, and the interface energy includes what that gained; had the two crystals been their only source, with pure elements left over, the same cells would give 3.35 J/m², or less if those elements reacted in turn"]}, "run_times": ["structure search with the learned potential PET-MAD, 4 runs (124 to 186 atoms): 390 to 833 s each on 16 vCPUs (AMD EPYC, Intel Xeon).", "r²SCAN relaxation in our DFT code, 2 runs (147 to 186 atoms): 152 to 168 s each on 16 vCPUs (AMD EPYC).", "r²SCAN single point in our DFT code (147 atoms): 249 s on 16 vCPUs (AMD EPYC).", "r²SCAN single point in our DFT code (186 atoms): 178 s on 16 vCPUs (AMD EPYC)."]}